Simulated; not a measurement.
{"subject": "Diffusion of one Bi adatom on monolayer MoTe₂", "series": ["Adatoms on monolayer MoTe₂, in which the adatom changes", "Bi adatoms on free-standing monolayers, in which the monolayer changes"], "substrate": "The cell has Mo₁₆Te₃₂ and one adatom, in 14.16 × 14.16 Å at 60°, and is 19.1 Å high. The sheet is free-standing, with no atom held, and its unstrained r²SCAN+rVV10 lattice constant is 3.540 Å. The clean slab was relaxed in each semilocal method, also from one random shake, which found nothing lower by over 0.02 eV.", "method": {"r²SCAN+rVV10": "Plane-wave PAW in our DFT code, with a cutoff of 450 eV (the middle of a smooth one), 2 × 2 k-points centred on Γ, Gaussian smearing of 0.01 eV extrapolated to zero, and a dipole correction. Spin is collinear, with a free moment. Each site and saddle is converged to 0.03 eV/Å on DFT's own forces, and each saddle's DFT curvature along its path is negative or nearly zero, unless a doubt says otherwise. Forces had an SCF tolerance of 1e-6 eV an atom, which is looser than the default. Each energy had the default, and the program's search for lower electronic states.", "rev-vdW-DF2": "Converged in the same way at its own lattice constant (-0.0%), with a cutoff of 420 eV. Its points began at r²SCAN+rVV10's, and it had no search of its own for other sites or paths.", "PBEsol": "Converged in the same way at its own lattice constant (-1.4%), with a cutoff of 420 eV. Its points began at r²SCAN+rVV10's, and it had no search of its own for other sites or paths.", "HSE06+D3(BJ)": "Single points on r²SCAN+rVV10's structures, at 420 eV, with the search for lower electronic states. D3 has its published weights, under which its coefficients can jump along a path, so the barriers are HSE06's without it. Only each route's highest saddle was repeated.", "search": "The learned potential PET-MAD-S v1.6.0 and then PET-OMat-S v1.0.0, corrected to this case's 25 r²SCAN+rVV10 points, proposed the structures. From 8 unlike places it found 3 sites and traced 4 paths between sites. Exchange with the surface's atoms isn't covered. Every energy here is DFT's, but which sites a saddle joins, and the stability of each point in other directions, rest on that corrected potential.", "left_out": "The energies have no zero-point or thermal part, and no spin–orbit coupling. The cell is neutral, and the surface has no defects but those named."}, "known_errors": ["Against 87 measured barriers on flat faces, mostly of metals, r²SCAN+rVV10's median error is 26% (0.08 eV), more often too high than too low, which misses our mark of 20%. Between cases that share an adatom or a substrate and differ by over 0.1 eV, it has the right order in 169 of 186 pairs, with a mean error of 47% of the mean difference. The measurements have errors too, and those of different laboratories sometimes differ severalfold. Only 9 of them aren't on metals (Ge(001), Si(001), TiO2(110), graphene), and there the median error is 31% (0.09 eV), or 26% in PBEsol.", "Against 26 measured adsorption energies of metal atoms, nearly all on metals, r²SCAN+rVV10's median error is 26% (0.53 eV; always guessing the measured median gives 15%), and it binds too strongly in 21. That misses our mark of 10%.", "A harder search from other starts, begun on another potential, was made for 10 random cases of this sort. It changed 1 of 8 barriers by over 0.03 eV (+0.03 eV), and 1 more had a value in only one of the searches. Rearranged structures are only met by chance, and it met one over 0.1 eV below the usual search's lowest in none of those cases. In one its lowest site was 0.4 eV (15%) higher.", "In 5 random cases on sheets, a wider cell changed barriers by a mean of 0.01 eV (2% of their mean size) and at most 0.02 eV, and adsorption energies by a mean of 0.03 eV (1% of their mean size) and at most 0.08 eV. In 1 case the larger cell gave no barrier."], "meanings": "An adsorption energy is from the clean slab and the free atom, and is negative where the atom binds. A barrier for hopping is the highest saddle on the lowest route that was found from the adatom's lowest site to a copy of it, less that site's energy. A structure counts as rearranged, and not as a site, if an atom of the slab has left its place, or if the adatom lies over 2 Å below where it would touch the slab from above (by covalent radii).", "energies_eV": {"barrier for hopping, in the easiest direction": {"r²SCAN+rVV10": 0.043, "rev-vdW-DF2": 0.068, "PBEsol": 0.102, "HSE06": 0.027}, "adsorption energy": {"r²SCAN+rVV10": -0.373, "rev-vdW-DF2": -0.463, "PBEsol": -0.46, "HSE06+D3(BJ)": -0.67}}, "agreement_between_methods": ["The barrier for hopping spans 0.075 eV among these 4 methods, or 125% of their mean size.", "The adsorption energy spans 0.297 eV among these 4 methods, or 60% of their mean size.", "They agree on the sign of each energy that more than one of them gives."], "second_code": "r²SCAN+rVV10 single points in VASP, on our DFT code's structures in that functional, at 600 eV and with its own PAW datasets, put the barrier for hopping in the easiest direction at 0.040 eV. That is -0.003 eV (-7%) from our DFT code's, and VASP's largest force on a free atom is 0.06 eV/Å.", "rates_per_second": {"about": "At 25, 100, 250 and 400 °C, for crossing one copy of that saddle from the site that its barrier counts from, by transition-state theory with no tunnelling or recrossing. Every method takes r²SCAN+rVV10's prefactors, which treat the adatom alone, on a held slab, as a quantum harmonic oscillator. The prefactors haven't been checked against measurements, and an error of 0.1 eV in a barrier changes a rate 49-fold at 25 °C and 5.6-fold at 400 °C.", "hopping, in the easiest direction": {"prefactor": "6.3e11, 6.3e11, 6.3e11, 6.3e11 (from vibrations of 0.5, 0.5 and 0.9 THz at the site, and 0.5 and 0.8 THz across the saddle)", "note": "The barrier is under 3 kT from 25 °C in r²SCAN+rVV10, rev-vdW-DF2 and HSE06, and from 250 °C in PBEsol. The motion is then no longer by separate hops, and the rate is only a scale.", "r²SCAN+rVV10": "1.2e11, 1.7e11, 2.4e11, 3.0e11", "rev-vdW-DF2": "4.5e10, 7.6e10, 1.4e11, 2.0e11", "PBEsol": "1.2e10, 2.6e10, 6.6e10, 1.1e11", "HSE06": "2.2e11, 2.7e11, 3.5e11, 4.0e11", "fastest_over_slowest": "19, 10, 5.3, 3.6"}}, "routes_in_r²SCAN+rVV10": {"barrier for hopping, in the easiest direction": "Routes of this height span the whole plane. On the corrected potential one of them has 2 moves, of 2.1 and 2.0 Å, and advances by (-1.8, 3.1) Å."}, "sites_and_saddles_in_r²SCAN+rVV10": {"lowest site": {"place": "a hexagon's centre", "nearest_neighbours_A": "1 Te at 3.57, 2 Te at 3.58", "height_over_the_clean_slab's_outermost_atom_A": 2.93, "most_displaced_atom_of_the_slab": "Mo, by 0.01 Å", "adatom's_Bader_charge_e": 0.08, "adatom's_Hirshfeld_moment_muB": 2.37, "cell's_moment_muB": 3.0, "highest_filled_and_lowest_empty_level_at_the_sampled_k_points_from_the_vacuum_eV": {"r²SCAN+rVV10": [-4.85, -3.78], "HSE06+D3(BJ)": [-4.99, -3.61]}, "atoms_around_the_adatom_A": "Bi 0.00 0.00 0.00; Te 0.00 2.04 -2.93; Te -1.77 -1.04 -2.93; Te 1.78 -1.03 -2.93; Te -3.54 2.04 -2.93; Te 3.55 2.04 -2.93; Te 0.00 -4.10 -2.93"}, "saddle of the hop": {"energy_over_the_lowest_site_eV": 0.043, "place": "0.8 Å from the site above Mo", "nearest_neighbours_A": "1 Te at 3.66, 1 Te at 3.67, 1 Te at 4.27", "height_over_the_clean_slab's_outermost_atom_A": 3.19, "most_displaced_atom_of_the_slab": "Te, by 0.01 Å", "adatom's_Bader_charge_e": 0.05, "adatom's_Hirshfeld_moment_muB": 2.56, "cell's_moment_muB": 3.0, "highest_filled_and_lowest_empty_level_at_the_sampled_k_points_from_the_vacuum_eV": {"r²SCAN+rVV10": [-4.97, -3.78], "HSE06+D3(BJ)": [-5.12, -3.59]}, "adatom's_rough_share_of_the_motion_along_the_path": 0.98, "atoms_around_the_adatom_A": "Bi 0.00 0.00 0.00; Te 1.78 0.21 -3.20; Te -1.78 0.21 -3.20; Te 0.00 -2.85 -3.18; Te 0.00 3.28 -3.18; Mo 0.00 -0.81 -4.98"}, "other site 1": {"energy_over_the_lowest_site_eV": 0.038, "place": "the site above Mo", "nearest_neighbours_A": "2 Te at 3.78, 1 Te at 3.79", "height_over_the_clean_slab's_outermost_atom_A": 3.18, "most_displaced_atom_of_the_slab": "Mo, by 0.01 Å", "adatom's_Bader_charge_e": 0.05, "adatom's_Hirshfeld_moment_muB": 2.56, "cell's_moment_muB": 3.0, "highest_filled_and_lowest_empty_level_at_the_sampled_k_points_from_the_vacuum_eV": {"r²SCAN+rVV10": [-5.07, -3.78]}, "atoms_around_the_adatom_A": "Bi 0.00 0.00 0.00; Te 1.76 1.01 -3.18; Te -1.78 1.01 -3.18; Te -0.01 -2.06 -3.18; Mo -0.01 -0.01 -4.97; Te -0.01 4.08 -3.18; Te 3.53 -2.06 -3.18; Te -3.55 -2.06 -3.18"}}, "clean_surface": {"band_edges_on_a_Γ_centred_3x3_mesh_from_the_vacuum_eV": {"r²SCAN+rVV10": [-5.07, -3.9], "HSE06+D3(BJ)": [-5.21, -3.7]}, "the_same_at_the_k_points_of_the_adatom's_runs,_which_can_miss_the_edges": {"r²SCAN+rVV10": [-5.17, -3.78], "HSE06+D3(BJ)": [-5.31, -3.57]}}, "free_atom": {"moment_muB": {"r²SCAN+rVV10": 3.0, "rev-vdW-DF2": 3.0, "PBEsol": 3.0, "HSE06+D3(BJ)": 3.0}}, "run_times": ["r²SCAN+rVV10 scan of a sheet's lattice constant in our DFT code (3 atoms): 17 s on 8 vCPUs (AMD EPYC).", "r²SCAN+rVV10 relaxation of a clean slab in our DFT code (48 atoms): 219 s on 16 vCPUs (AMD EPYC).", "search for sites and paths on the learned potential PET-MAD-S v1.6.0 (49 atoms): 46 s on 8 vCPUs (AMD EPYC).", "r²SCAN+rVV10 single points that steer the search in our DFT code, 6 runs (49 atoms): 12 to 36 s each on one H100.", "search for sites and paths on the learned potential PET-OMat-S v1.0.0, corrected to the DFT points so far, 4 runs (49 atoms): 105 to 238 s each on 8 vCPUs (AMD EPYC).", "r²SCAN+rVV10 points that settle a minimum, and its search for lower states, in our DFT code, 2 runs (49 atoms): 33 to 40 s each on one H100.", "r²SCAN+rVV10 points that settle a saddle, and its search for lower states, in our DFT code, 2 runs (49 atoms): 38 to 58 s each on one H100.", "r²SCAN+rVV10 single point of a clean slab, with the search for lower states, in our DFT code (48 atoms): 441 s on 16 vCPUs (Intel Xeon).", "r²SCAN+rVV10 states of a free atom in our DFT code (1 atoms): 44 s on 8 vCPUs (AMD EPYC).", "r²SCAN+rVV10 single point of a clean slab, for its band edges, in our DFT code (48 atoms): 10 s on 32 vCPUs (Intel Xeon).", "r²SCAN+rVV10 single points for the adatom's vibrations in our DFT code, 2 runs (49 atoms): 24 s each on one H100.", "rev-vdW-DF2 scan of a sheet's lattice constant in our DFT code (3 atoms): 22 s on 8 vCPUs (AMD EPYC).", "rev-vdW-DF2 relaxation of a clean slab in our DFT code, 2 runs (48 atoms): 20 to 241 s each on 16 vCPUs (Intel Xeon 6975P-C, Intel Xeon Platinum 8488C).", "rev-vdW-DF2 single point of a clean slab, with the search for lower states, in our DFT code (48 atoms): 79 s on 16 vCPUs (AMD EPYC).", "rev-vdW-DF2 states of a free atom in our DFT code (1 atoms): 22 s on 8 vCPUs (AMD EPYC).", "rev-vdW-DF2 points that settle a minimum, and its search for lower states, in our DFT code, 2 runs (49 atoms): 28 to 62 s each on one H100.", "rev-vdW-DF2 points that settle a saddle, and its search for lower states, in our DFT code (49 atoms): 42 s on one H100.", "PBEsol scan of a sheet's lattice constant in our DFT code (3 atoms): 17 s on 8 vCPUs (AMD EPYC).", "PBEsol relaxation of a clean slab in our DFT code, 2 runs (48 atoms): 15 to 191 s each on 16 vCPUs (AMD EPYC, Intel Xeon).", "PBEsol single point of a clean slab, with the search for lower states, in our DFT code (48 atoms): 82 s on 16 vCPUs (Intel Xeon).", "PBEsol states of a free atom in our DFT code (1 atoms): 13 s on 8 vCPUs (AMD EPYC).", "PBEsol points that settle a minimum, and its search for lower states, in our DFT code, 2 runs (49 atoms): 33 to 46 s each on one H100.", "PBEsol points that settle a saddle, and its search for lower states, in our DFT code (49 atoms): 54 s on one H100.", "HSE06+D3(BJ) single point of a clean slab, with the search for lower states, in our DFT code (48 atoms): 46 s on one H100.", "HSE06+D3(BJ) states of a free atom in our DFT code (1 atoms): 27 s on 8 vCPUs (AMD EPYC).", "HSE06+D3(BJ) single point of a clean slab, for its band edges, in our DFT code (48 atoms): 9 s on one H100.", "HSE06+D3(BJ) single points, with the search for lower states, in our DFT code (49 atoms): 109 s on one H100."]}